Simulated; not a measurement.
{"formula": "KTl2VSe4", "space_group": "I-42m", "property": "electric field gradients and quadrupole couplings", "method": {"name": "r²SCAN+rVV10", "program": "dft", "known_error": "In our tests on 74 crystals, 83 quadrupole couplings of various elements lay typically 10% from the measured ones, and within 25% four times in five, though small ones can be far off."}, "notes": ["The gradients are for atoms at rest. Vzz is the tensor's principal value of largest size. A coupling is the size of eQVzz/h, for the isotope's tabulated quadrupole moment Q (Stone, IAEA, INDC(NDS)-0833, 2021).", "Spin–orbit coupling is left out, which can move the gradients at and beside Tl. In our tests it moved some heavy elements' by next to nothing, and Bi's in Bi₂Se₃ by over half.", "We haven't compared a gradient at Tl with measurement, so the known error doesn't cover it.", "The remaining notes are on the crystal's structure and ground state.", "The gap in r²SCAN+rVV10 is typically 20 to 30% too narrow, by our tests."], "caution": "Some of these results are doubtful; see the notes after them.", "values": {"sites": {"K": {"Vzz_1e21_V_per_m2": -2.04, "asymmetry": 0.0, "isotope": "39K", "quadrupole_coupling_size_MHz": 2.98, "highest_NQR_line_MHz": 1.49}, "Tl": {"Vzz_1e21_V_per_m2": -13.3, "asymmetry": 0.26}, "V": {"Vzz_1e21_V_per_m2": 2.58, "asymmetry": 0.0, "Vzz_axis": "along c", "isotope": "51V", "quadrupole_coupling_size_MHz": 3.24, "highest_NQR_line_MHz": 0.695}, "Se": {"Vzz_1e21_V_per_m2": -5.79, "asymmetry": 0.97}}}, "structure": {"cell": {"a": 7.705, "c": 7.847}, "sites": [["K", "2a", 0, 0, 0], ["Tl", "4c", 0, 0.5, 0], ["V", "2b", 0, 0, 0.5], ["Se", "8i", 0.1749, 0.1749, 0.3395]], "relaxed_in": "r²SCAN+rVV10", "starting_structure": "a calculated one from the Open Quantum Materials Database"}, "ground_state": {"method": "r²SCAN+rVV10", "program": "dft", "energy_above_hull_meV_per_atom": 4, "magnetic_order": "none"}, "notes_on_the_results": {"notes": ["By Löwdin's projections, V's d orbitals hold 3.74 electrons, and dxy + dx²−y² − (dxz + dyz)/2 − dz² is +0.09, with z along the axis of Vzz. These counts move charge from anions to cations, so they compare only between sites with like neighbours, and to about 0.03 electron. A positive imbalance makes Vzz more positive, but uneven p orbitals, which aren't counted, often outweigh it.", "Where the asymmetry is near 1, Vzz's sign and axis say little."]}, "run_times": {"this_property": ["r²SCAN+rVV10 single point with electric field gradients (8 atoms, 192 k-points): 25 s on 4 vCPUs (Intel Xeon).", "r²SCAN+rVV10 single point (8 atoms, 192 k-points): 37 s on 4 vCPUs (Intel Xeon).", "Together these used 4.1 vCPU-minutes."]}}